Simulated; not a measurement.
{"formula": "Na3AmBr6", "space_group": "R3", "property": "Bader charges", "method": {"name": "r²SCAN+rVV10, with Bader's analysis of the density", "program": "our DFT code", "known_error": "In our tests on over 100 crystals, our DFT code's and VASP's mean charges of an element differed by 0.01 e in the median, and by about 0.3 e at most, in perchlorates, where our DFT code's match a calculation with all the electrons."}, "notes": ["A Bader charge is not an oxidation state: in a salt it's usually smaller, and in an alloy it also counts how the atoms share the space.", "Our own script averages the atoms' charges, and gives any maximum of the density on a bond between two like atoms of a non-metal or metalloid to those atoms.", "The values leave out spin–orbit coupling.", "The remaining notes are on the crystal's structure and ground state.", "Nearly all the compounds of Am from which the hull is built are copies of like elements' compounds, so a missing competing phase is likelier than usual.", "A partly filled 5f shell has several states in r²SCAN, and a calculation can end in one that is up to 0.1 eV per atom above the lowest, with another gap and another ranking of the magnetic orders. In our tests against measurement, r²SCAN bound trivalent americium too weakly, by about 0.8 eV for each Am atom, and tetravalent by 0.4. So it can make americium divalent where it really isn't.", "The ground state's moments on americium are the spins alone, without the orbital moments that spin–orbit coupling brings. In trivalent americium, the usual kind, the orbital moment cancels the spin, so americium may really have no moment.", "r²SCAN puts the filled 5f levels of americium too high and the empty ones too low, so the real gap may be much wider than r²SCAN's, as it was by 1.5 to 2 eV in our tests of three dioxides.", "The ground state's two gaps alone don't show whether spin–orbit coupling has inverted the bands.", "With spin–orbit coupling a gap in r²SCAN+rVV10 is usually too narrow, unless the bands are inverted, so it needn't be nearer the real one than the gap without.", "r²SCAN+rVV10 can choose the wrong magnetic order, or give one to a crystal that really has none."], "caution": "The crystal's structure or ground state is in some doubt; see the notes after the results.", "structure": {"cell": {"a": 7.292, "c": 19.988}, "sites": [["Na", "3a", 0, 0, 0], ["Na", "3a", 0, 0, 0.1936], ["Na", "3a", 0, 0, 0.494], ["Am", "3a", 0, 0, 0.6869], ["Br", "9b", 0.0274, 0.3451, 0.7628], ["Br", "9b", 0.0256, 0.6641, 0.2625]], "relaxed_in": "r²SCAN+rVV10", "starting_structure": "a guess, made by putting other elements into another crystal's structure, with its cell estimated from like compounds, by learned potentials and a fit to DFT's volumes"}, "values": {"mean_charges_e": {"Na": 0.88, "Am": 1.9, "Br": -0.75}, "mean_basin_volumes_Å3": {"Na": 9.6, "Am": 20.9, "Br": 42.2}}, "ground_state": {"method": "r²SCAN+rVV10", "program": "our DFT code", "energy_above_hull_meV_per_atom": 26, "magnetic_order": "ferromagnetic", "kind_of_order_is_decided_in_this_method": false}, "notes_on_the_results": {"notes": ["The remaining notes are on the crystal's structure and ground state.", "The magnetic order is undecided, since the lowest states are too close to rank with confidence. The spins lie 7.2 Å or more apart and hardly couple, so they would be paramagnetic at all but the lowest temperatures.", "A distortion to a lower symmetry strains the crystal by up to 1.4% and shifts atoms by up to 0.05 Å, which is averaged out in the structure that is given."]}, "run_times": {"this_property": ["Our DFT code, r²SCAN+rVV10 single point with Bader charges (10 atoms, 5×5×5 k-mesh, spin-polarised): 2.0 min on 16 vCPUs (Intel Xeon)."]}}